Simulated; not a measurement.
{"formula": "Cs6AgAu2I3", "space_group": "C2/m", "property": "relaxed structure and formation energy", "method": {"name": "r²SCAN+rVV10", "program": "our DFT code"}, "notes": ["A learned potential took the relaxation's first steps, and DFT finished it. No distortion of lower symmetry was looked for, except any that an order of spins or orbitals brings, so the crystal may be unstable against one.", "The values with spin–orbit coupling rest on a further run, with no atom moved. All the others leave it out. In our tests on six compounds, our DFT code and VASP differed by 0.01 eV per atom on average in the coupling's effect on the formation energy.", "The hull is built from a list of measured and predicted phases of these elements, in the same method. Most of those were relaxed by a learned potential and then loosely by DFT, which in a few left the potential's cell as it was.", "In our tests the cohesive energies of 22 transition metals missed by 0.4 eV per atom on average, and a compound carries its elements' errors in proportion.", "A label such as Cs1 counts that element's sites, in the structure's order.", "The formation energy is relative to bcc Cs, fcc Ag, fcc Au and solid I₂.", "Our list of phases has no other structure of this formula, so none was compared.", "r²SCAN+rVV10 puts Cu's and Ag's filled d levels too high, so such a compound's gap is typically 0.6 to 1.1 eV too narrow, and can close."], "structure": {"cell": {"a": 9.116, "b": 15.791, "c": 9.185, "beta": 109.32}, "sites": [["Cs", "4i", 0.2629, 0, 0.7669], ["Cs", "8j", 0.2508, 0.3297, 0.7636], ["Ag", "2a", 0, 0, 0], ["Au", "4g", 0, 0.3325, 0], ["I", "2d", 0, 0.5, 0.5], ["I", "4h", 0, 0.1633, 0.5]], "relaxed_in": "r²SCAN+rVV10", "before_relaxation": {"source": "a calculated one from the Alexandria database", "space_group": "C2/m", "cell": {"a": 9.398, "b": 16.284, "c": 9.434, "beta": 109.41}, "sites": [["Cs", "4i", 0.2595, 0, 0.7597], ["Cs", "8j", 0.2499, 0.3302, 0.7596], ["Ag", "2a", 0, 0, 0], ["Au", "4g", 0, 0.3332, 0], ["I", "2d", 0, 0.5, 0.5], ["I", "4h", 0, 0.1649, 0.5]]}}, "values": {"formation_energy_eV_per_atom": -0.905, "energy_above_hull_meV_per_atom": 108, "cohesive_energy_eV_per_atom": 2.56, "band_gap_eV": 2.09, "gap_is_direct": true, "least_direct_gap_eV": 2.09, "density_g_per_cm3": 4.47, "volume_Å3_per_atom": 51.99, "magnetic_order": "none", "formation_energy_with_spin_orbit_eV_per_atom": -0.876, "band_gap_with_spin_orbit_eV": 2.04, "least_direct_gap_with_spin_orbit_eV": 2.04, "dimensions_of_bonding": 3, "is_polar": false, "nearest_neighbours_Å": {"Cs–Au": 3.63, "Cs–Ag": 3.7, "Cs–I": 3.77}, "neighbours": {"Cs1": "2 Au at 3.63 Å, 1 Ag at 3.70 Å and 3 I (1 at 3.77 and 2 at 3.81 Å)", "Cs2": "2 Au at 3.63 and 3.64 Å, 1 Ag at 3.72 Å and 3 I (1 at 3.79 and 2 at 3.83 Å)", "Ag": "6 Cs (2 at 3.70 and 4 at 3.72 Å) [octahedron]", "Au": "6 Cs (4 at 3.63 and 2 at 3.64 Å) [octahedron]", "I1": "6 Cs (2 at 3.77 and 4 at 3.83 Å) [ICs₆ octahedron, angles 87 to 93°]", "I2": "6 Cs (2 at 3.79, 2 at 3.81 and 2 at 3.83 Å) [ICs₆ octahedron, angles 86 to 95°]"}, "lowest_mixture_of_other_formulas": [{"formula": "CsI", "space_group": "Pm-3m", "share_of_atoms": 0.5, "formation_energy_eV_per_atom": -1.802, "structure_is_from": "the Materials Project"}, {"formula": "Cs5Au3", "space_group": "P4/ncc", "share_of_atoms": 0.267, "formation_energy_eV_per_atom": -0.253, "structure_is_from": "Alexandria"}, {"formula": "Cs5Au4", "space_group": "Pnma", "share_of_atoms": 0.15, "formation_energy_eV_per_atom": -0.295, "structure_is_by_analogy": true}, {"formula": "Ag", "share_of_atoms": 0.083}], "energy_above_that_mixture_meV_per_atom": 108}, "notes_on_the_results": {"notes": ["No moments survive from a start with parallel spins.", "The band gap is direct, at the zone-boundary point k = (0, 0, 0.5). Here k is in the reciprocal axes of the conventional cell."], "on_the_method": {"known_error": "On compounds with a large volume per atom in our tests, it missed measured formation enthalpies by 0.06 eV per atom and volumes by 1.7% on average. Its competing phases and elements may have used any of our builds. Put on one zero, their energies agreed within 0.13 meV per atom in nine of ten, but about one magnetic run in fifty ended in another state."}}, "run_times": {"relaxation_and_ground_state": ["The learned potential PET-MAD, first guess at the structure, which DFT may not use (12 atoms): 13 s on 4 vCPUs (AMD EPYC).", "Our DFT code, r²SCAN+rVV10 single point (12 atoms, 3×3×3 k-mesh, spin-polarised): 10 s on 16 vCPUs (Intel Xeon).", "Our DFT code, r²SCAN+rVV10 single point (12 atoms, 12 k-points): 16 s on 4 vCPUs (Intel Xeon).", "Our DFT code, r²SCAN+rVV10 relaxation, 2 runs (12 atoms): 18 s (4×4×4 k-mesh, 2 steps) and 22 s (3×3×3 k-mesh, 6 steps) on 16 vCPUs (Intel Xeon).", "Our DFT code, r²SCAN+rVV10 single point with band energies (12 atoms, 3×3×3 k-mesh, bands at 58 k-points): 35 s on 16 vCPUs (Intel Xeon).", "Our DFT code, r²SCAN+rVV10 single point with band energies (12 atoms, 3×3×3 k-mesh, bands at 5 k-points): 19 s on 4 vCPUs (Intel Xeon).", "Our DFT code, r²SCAN+rVV10+SOC single point with band energies (12 atoms, 12 k-points, bands at 10 k-points): 25 s on 16 vCPUs (Intel Xeon).", "Together these used 33 vCPU-minutes."]}}